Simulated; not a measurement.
{"material": "amorphous SiO₂/largely crystalline HfO₂ with an oxide layer of 50% In and 50% Zr", "family": "dipole layers between amorphous silica and largely crystalline hafnia", "design": {"dopant": "Zr", "codopant": "In", "share": 50}, "added_cations_1e14_per_cm2": {"In": 3.63, "Zr": 3.63}, "method": "Learned potentials made this structure. NEP89 quenched the two films, and PET-MAD relaxed them, and then, with every mass set to 25 u, melted the middle of the stack at 5000 K, held it at 3200 K for 4.5 ps, cooled it to 1400 K in 9 ps and then to 100 K, and relaxed it. r²SCAN at 500 eV (PAW, Γ point, dipole correction) then relaxed it for up to 12 steps, towards 0.12 eV/Å. Atoms tagged 0 stayed where the potentials put them, and those tagged 2 moved as one body. The undoped stacks' and crystalline oxides' values were calculated beforehand in the DFT code, with the same PAW files. A threshold shift is the vacuum step of a blank, which is the same stack with a layer of HfO₂, less this stack's.", "check_against_measurements": "This method missed its check: for six elements, differences between mean shifts were 0.32 V off, where 0.25 was allowed and predicting no change gives 0.44. That supports a large change's direction, and not its size. The other quantities are unchecked. No measured shift was compared for In. No measured shift was compared for Zr.", "limits": "There is no silicon channel, gate metal or fixed charge, and the layer was put at the interface by hand. The potentials have no explicit long-range electrostatics. PET-MAD's energies favour large dipoles more than r²SCAN's do, so it probably exaggerates differences between layers. The slab's free faces can set its gap. The melt's height is fixed by an assumed volume for each oxide, which the added thickness mostly repeats.", "note": "This is one small glass. Its step scatters from glass to glass by 0.6 to 1.2 V, depending on the layer, so only the mean of many is a prediction. A state's shares are as the DFT code divides it among the atoms, and another division would give other shares.", "zero_of_the_shifts": "The blank only adds HfO₂ to HfO₂, which should shift nothing, yet its vacuum step lies 0.26 ± 0.05 V from that of the stack with no layer, for an unknown cause. So the zero of these shifts is unsure by about that much, and those from the blank were mostly more negative than the measured ones. This layer's mean shift is negative from the blank and positive from the stack with no layer, so the calculation doesn't show which way it moves a threshold.", "threshold_shift_of_all_cells_V": {"mean": -0.121, "standard_error": 0.066, "cells": 128, "mean_from_the_stack_with_no_layer": 0.144}, "r2SCAN": {"vacuum_step_hafnia_less_silica_eV": -1.231, "slab_gap_eV": 3.28, "highest_filled_state_shares": {"Si": 0.01, "O": 0.93, "Hf": 0.04, "Zr": 0.0, "In": 0.02}, "lowest_empty_state_shares": {"Si": 0.02, "O": 0.54, "Hf": 0.07, "Zr": 0.08, "In": 0.29}, "threshold_shift_V": -0.601, "largest_force_left_eV_per_angstrom": 0.316, "dopants": {"In": {"effective_coordination_number": 4.59, "oxygen_bond_angstrom": 2.13, "share_of_its_oxygens_on_Si": 0.38, "share_of_its_oxygens_on_Hf": 0.44}, "Zr": {"effective_coordination_number": 4.54, "oxygen_bond_angstrom": 2.032, "share_of_its_oxygens_on_Si": 0.38, "share_of_its_oxygens_on_Hf": 0.44}}, "Si_O_Si_bridges": 43, "oxygens_on_one_Si": 10, "O_O_bonds": 0}, "structure_from_the_learned_potentials": {"cell_angstrom": [10.5, 10.5, 29.0], "elements": "Si O O O O Si O Si O O O O O O O O Si O O O O Si Si O Si Si Si Si O O O O O O O O O Si O O O Si Si O O O Si O Si Si Si Si O O Si O O O O O O O Si Si O O Si Si O Si O O Hf O O O Hf O O Hf O Hf Hf Hf O O O Hf Hf Hf O O O O O O O O O O O Hf O Hf Hf O O O Hf Hf O Hf O Hf O O O O O Hf Hf O O O O O Hf O O O O Hf Hf O Hf O O O O O O O Hf Hf O O O Zr O In O Zr O O Zr O Zr In In O O O O In O O", "tags": "1111100110011010000000000111011101111111110010011001101101101011000000012121111111212112121212121221222211211111112122222122211122122111222212221111111111111111111111", "positions_angstrom": [[1.62, 8.082, 12.56], [6.071, 7.079, 11.669], [8.74, 8.978, 10.38], [2.448, 6.804, 11.977], [4.133, 0.038, 10.406], [8.188, 0.898, 6.807], [1.486, 5.811, 5.158], [2.729, 0.177, 11.161], [9.81, 3.09, 11.582], [5.612, 6.841, 7.155], [10.018, 4.666, 8.417], [8.854, 0.699, 11.696], [6.931, 6.87, 14.735], [2.063, 1.444, 7.778], [0.241, 8.091, 11.71], [3.98, 1.221, 5.829], [5.26, 0.381, 6.4], [0.76, 6.857, 7.473], [5.217, 0.581, 8.001], [10.128, 4.132, 5.911], [8.543, 2.496, 7.134], [6.962, 6.324, 7.953], [1.515, 7.2, 6.067], [6.756, 0.891, 5.995], [4.861, 9.972, 9.109], [1.74, 5.466, 11.372], [9.158, 1.917, 10.661], [7.773, 0.74, 12.947], [9.312, 0.175, 5.833], [2.71, 1.592, 11.934], [4.962, 2.797, 11.335], [2.724, 4.191, 11.417], [3.102, 7.544, 6.281], [8.506, 8.167, 13.061], [3.642, 3.354, 13.699], [2.533, 9.475, 12.261], [6.266, 9.423, 9.7], [9.983, 4.041, 12.892], [1.621, 10.493, 10.008], [10.184, 1.516, 9.413], [6.572, 5.671, 9.385], [3.568, 4.152, 15.136], [1.259, 4.335, 5.871], [4.125, 8.691, 8.416], [1.444, 5.723, 9.795], [7.865, 5.227, 7.088], [2.407, 1.551, 6.148], [8.556, 6.485, 11.055], [6.578, 2.987, 11.47], [0.943, 5.465, 8.294], [9.067, 4.085, 7.166], [7.742, 9.15, 9.122], [6.996, 2.189, 12.819], [0.387, 9.993, 7.697], [9.145, 7.934, 11.56], [8.563, 0.697, 14.322], [1.448, 0.438, 5.452], [7.62, 2.469, 10.279], [3.567, 2.932, 16.285], [7.754, 7.709, 8.386], [9.214, 5.907, 15.924], [8.077, 10.421, 8.152], [7.002, 5.973, 10.931], [3.542, 2.992, 12.126], [0.643, 8.482, 5.515], [5.111, 9.277, 6.076], [0.287, 9.986, 6.074], [4.492, 8.036, 6.959], [2.027, 2.975, 5.414], [0.948, 0.635, 8.698], [1.867, 4.512, 7.375], [0.361, 3.32, 14.079], [8.639, 9.666, 22.303], [1.023, 2.752, 19.901], [4.758, 9.659, 23.79], [6.259, 9.697, 19.809], [10.349, 0.947, 19.715], [6.245, 6.081, 19.782], [8.961, 2.602, 20.098], [2.427, 6.11, 18.581], [4.065, 7.262, 17.959], [5.143, 7.905, 19.619], [0.805, 0.905, 23.4], [2.4, 9.765, 18.432], [7.524, 0.917, 22.02], [8.95, 6.166, 20.224], [9.123, 7.849, 18.263], [6.056, 0.912, 23.414], [7.817, 6.3, 18.45], [3.396, 6.15, 22.309], [0.957, 9.723, 19.97], [1.95, 9.652, 23.828], [6.765, 2.921, 16.173], [4.759, 6.154, 23.791], [3.722, 4.458, 18.365], [1.951, 6.15, 23.828], [8.236, 9.292, 16.275], [7.204, 6.166, 23.842], [1.954, 2.651, 23.827], [0.951, 6.071, 19.981], [4.809, 4.41, 21.826], [0.807, 7.903, 23.405], [4.805, 0.907, 21.828], [0.806, 4.402, 23.404], [2.502, 2.721, 18.464], [3.951, 1.092, 18.114], [4.762, 2.662, 23.783], [2.304, 5.097, 15.49], [8.004, 2.539, 17.884], [10.429, 7.936, 19.773], [6.512, 7.966, 18.017], [5.272, 0.945, 19.648], [4.559, 0.516, 14.907], [10.23, 4.379, 19.724], [10.052, 0.917, 21.817], [3.742, 2.618, 20.17], [10.056, 7.911, 21.821], [4.809, 7.902, 21.831], [10.009, 9.666, 23.775], [6.055, 4.412, 23.416], [8.642, 6.166, 22.309], [3.74, 9.581, 19.972], [7.527, 7.914, 22.024], [7.205, 2.663, 23.836], [7.201, 9.663, 23.833], [8.948, 9.658, 20.119], [5.08, 4.409, 19.791], [6.252, 2.832, 19.311], [2.278, 0.902, 22.012], [10.01, 6.16, 23.782], [8.713, 4.443, 18.342], [8.64, 2.666, 22.305], [3.395, 9.653, 22.311], [1.46, 7.905, 18.308], [7.844, 9.597, 18.214], [1.148, 4.443, 17.977], [10.053, 4.414, 21.82], [2.282, 7.901, 22.019], [7.526, 4.419, 22.025], [2.278, 4.402, 22.014], [9.072, 0.838, 18.138], [10.012, 2.662, 23.777], [6.058, 7.91, 23.418], [3.394, 2.654, 22.306], [1.433, 0.493, 14.972], [3.062, 9.345, 16.65], [1.362, 0.997, 18.158], [7.261, 4.797, 15.2], [4.959, 5.038, 15.146], [0.322, 4.547, 15.919], [3.669, 6.236, 20.225], [6.221, 8.204, 13.276], [8.629, 4.495, 13.684], [6.667, 5.513, 17.009], [2.875, 9.73, 14.787], [6.8, 4.57, 11.696], [5.135, 1.576, 16.339], [8.923, 7.814, 15.137], [10.232, 1.504, 15.061], [0.415, 5.254, 12.304], [6.642, 10.08, 12.852], [4.614, 8.201, 14.516], [6.517, 0.795, 17.803], [5.177, 7.001, 16.187], [9.552, 2.88, 16.485], [1.472, 8.191, 14.144]]}, "structure_after_r2SCAN": {"cell_angstrom": [10.5, 10.5, 29.0], "elements": "Si O O O O Si O Si O O O O O O O O Si O O O O Si Si O Si Si Si Si O O O O O O O O O Si O O O Si Si O O O Si O Si Si Si Si O O Si O O O O O O O Si Si O O Si Si O Si O O Hf O O O Hf O O Hf O Hf Hf Hf O O O Hf Hf Hf O O O O O O O O O O O Hf O Hf Hf O O O Hf Hf O Hf O Hf O O O O O Hf Hf O O O O O Hf O O O O Hf Hf O Hf O O O O O O O Hf Hf O O O Zr O In O Zr O O Zr O Zr In In O O O O In O O", "tags": "1111100110011010000000000111011101111111110010011001101101101011000000012121111111212112121212121221222211211111112122222122211122122111222212221111111111111111111111", "positions_angstrom": [[1.709, 8.054, 12.367], [6.406, 7.131, 11.576], [8.814, 8.996, 10.299], [2.706, 6.873, 11.842], [4.139, 0.028, 10.395], [8.188, 0.898, 6.807], [1.486, 5.811, 5.158], [2.75, 0.212, 11.146], [10.138, 3.169, 11.38], [5.612, 6.841, 7.155], [10.018, 4.666, 8.417], [9.128, 0.804, 11.598], [7.51, 6.858, 14.636], [2.063, 1.444, 7.778], [0.495, 8.05, 11.296], [3.98, 1.221, 5.829], [5.26, 0.381, 6.4], [0.76, 6.857, 7.473], [5.217, 0.581, 8.001], [10.128, 4.132, 5.911], [8.543, 2.496, 7.134], [6.962, 6.324, 7.953], [1.515, 7.2, 6.067], [6.756, 0.891, 5.995], [4.861, 9.972, 9.109], [2.02, 5.506, 11.275], [9.348, 2.022, 10.557], [8.081, 0.828, 12.866], [9.312, 0.175, 5.833], [2.865, 1.65, 11.862], [5.179, 2.767, 11.107], [3.006, 4.238, 11.31], [3.102, 7.544, 6.281], [8.929, 8.057, 12.845], [4.121, 3.306, 13.503], [2.606, 9.483, 12.239], [6.275, 9.435, 9.701], [10.383, 4.012, 12.743], [1.593, 10.546, 10.049], [10.236, 1.591, 9.258], [6.617, 5.617, 9.364], [4.172, 4.082, 14.936], [1.259, 4.335, 5.871], [4.125, 8.691, 8.416], [1.576, 5.712, 9.737], [7.865, 5.227, 7.088], [2.407, 1.551, 6.148], [8.792, 6.411, 10.804], [6.764, 3.017, 11.379], [0.943, 5.465, 8.294], [9.067, 4.085, 7.166], [7.743, 9.155, 9.106], [7.167, 2.196, 12.715], [0.387, 9.993, 7.697], [9.392, 7.861, 11.299], [8.882, 0.952, 14.232], [1.448, 0.438, 5.452], [7.826, 2.568, 10.198], [4.289, 2.839, 16.047], [7.754, 7.709, 8.386], [9.804, 5.839, 15.81], [8.077, 10.421, 8.152], [7.214, 5.947, 10.844], [3.802, 2.995, 11.959], [0.643, 8.482, 5.515], [5.111, 9.277, 6.076], [0.287, 9.986, 6.074], [4.492, 8.036, 6.959], [2.027, 2.975, 5.414], [0.948, 0.635, 8.698], [1.867, 4.512, 7.375], [0.83, 3.25, 13.827], [9.604, 9.556, 21.958], [1.904, 2.634, 19.593], [5.723, 9.549, 23.444], [7.194, 9.594, 19.475], [11.262, 0.812, 19.374], [7.176, 6.03, 19.473], [9.862, 2.48, 19.751], [3.268, 6.005, 18.315], [4.808, 7.396, 17.736], [6.088, 7.829, 19.331], [1.769, 0.794, 23.055], [3.278, 9.586, 18.164], [8.489, 0.807, 21.675], [9.864, 6.086, 19.833], [9.981, 7.773, 17.894], [7.021, 0.802, 23.069], [8.711, 6.185, 18.019], [4.361, 6.04, 21.964], [1.877, 9.587, 19.662], [2.914, 9.542, 23.482], [7.509, 2.893, 15.967], [5.723, 6.044, 23.446], [4.572, 4.38, 18.049], [2.916, 6.039, 23.483], [9.166, 9.253, 15.896], [8.169, 6.056, 23.496], [2.918, 2.541, 23.482], [1.864, 5.949, 19.718], [5.773, 4.299, 21.481], [1.772, 7.792, 23.06], [5.77, 0.797, 21.483], [1.77, 4.292, 23.058], [3.369, 2.601, 18.169], [4.826, 0.956, 17.781], [5.726, 2.551, 23.438], [2.913, 5.022, 15.289], [8.844, 2.407, 17.64], [11.275, 7.818, 19.429], [7.357, 7.883, 17.623], [6.154, 0.815, 19.331], [5.193, 0.508, 14.661], [11.108, 4.268, 19.387], [11.016, 0.806, 21.471], [4.65, 2.506, 19.824], [11.021, 7.801, 21.476], [5.774, 7.792, 21.486], [10.974, 9.556, 23.429], [7.02, 4.302, 23.071], [9.607, 6.055, 21.964], [4.681, 9.522, 19.688], [8.492, 7.804, 21.678], [8.169, 2.553, 23.491], [8.166, 9.553, 23.488], [9.88, 9.53, 19.784], [6.007, 4.366, 19.411], [7.129, 2.711, 19.016], [3.243, 0.792, 21.667], [10.975, 6.05, 23.437], [9.531, 4.322, 18.047], [9.605, 2.556, 21.96], [4.359, 9.543, 21.965], [2.268, 7.76, 18.001], [8.741, 9.488, 17.82], [1.96, 4.343, 17.707], [11.018, 4.304, 21.475], [3.247, 7.791, 21.674], [8.491, 4.309, 21.68], [3.243, 4.292, 21.669], [9.933, 0.701, 17.837], [10.977, 2.552, 23.431], [7.022, 7.799, 23.073], [4.359, 2.544, 21.96], [2.038, 0.466, 14.56], [3.522, 9.271, 16.258], [2.268, 0.852, 17.877], [7.726, 4.769, 15.011], [5.561, 4.962, 14.91], [0.935, 4.447, 15.718], [4.61, 6.122, 19.889], [6.774, 8.182, 13.186], [9.038, 4.437, 13.522], [7.23, 5.36, 16.905], [3.585, 9.81, 14.474], [6.979, 4.591, 11.69], [5.951, 1.531, 16.08], [9.885, 7.728, 14.788], [10.784, 1.348, 14.768], [0.731, 5.311, 12.245], [7.069, 10.079, 12.786], [5.124, 8.156, 14.35], [7.366, 0.691, 17.451], [5.873, 6.995, 16.015], [10.395, 2.705, 16.301], [1.291, 8.009, 13.913]]}, "run_times": ["melt and quench of 2 cells with the learned potential PET-MAD, 64 runs (166 atoms): 2,356 to 4,833 s each on 4 vCPUs (AMD EPYC, Intel Xeon).", "r²SCAN relaxation, 128 runs (166 atoms): 92 to 1,070 s each on 16 vCPUs (AMD EPYC, Intel Xeon).", "HSE06 single point, 4 runs (166 atoms): 469 to 972 s each on 16 vCPUs (AMD EPYC, Intel Xeon)."]}